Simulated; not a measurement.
{"formula": "Gd3SbO7", "space_group": "Cmcm", "property": "electric field gradients and quadrupole couplings", "method": {"name": "r²SCAN", "program": "dft", "known_error": "In our tests on 74 crystals, none a known magnet or with a U, 83 quadrupole couplings lay typically 10% from the measured ones, but small ones can be far off, and in four salts with nearly degenerate d orbitals Fe's Mössbauer splittings were mostly 1.6 to 3 times too large."}, "notes": ["The gradients are for atoms at rest. Vzz is the tensor's principal value of largest size. A coupling is the size of eQVzz/h, for the isotope's tabulated quadrupole moment Q (Stone, IAEA, INDC(NDS)-0833, 2021). A site's number counts its element's sites in the structure's order.", "Spin–orbit coupling is left out, which can move the gradients at and beside Gd and Sb. In our tests it moved some heavy elements' by next to nothing, and Bi's in Bi₂Se₃ by over half.", "The gradient at Gd1 and Gd2 is less sure than the known error says: in our tests on three metals, Gd's was 0.4 to 1.6 times the measured one.", "The gradients are those of the magnetic state, whose order, uneven filling of the orbitals or slight distortion can give a site a gradient or an asymmetry that the structure's symmetry forbids. Where it makes a site's atoms differ, the largest is given. An NQR line leaves out the hyperfine field of that order, which would split it.", "The remaining notes are on the crystal's structure and ground state.", "The gap in r²SCAN is typically 20 to 30% too narrow, by our tests.", "r²SCAN can choose the wrong magnetic order, or give one to a crystal that really has none."], "caution": "Some of these results are doubtful; see the notes after them.", "values": {"sites": {"Gd1": {"Vzz_1e21_V_per_m2": -22.8, "asymmetry": 0.86, "isotope": "155Gd", "quadrupole_coupling_size_MHz": 701, "highest_NQR_line_MHz": 391}, "Gd2": {"Vzz_1e21_V_per_m2": -16.3, "asymmetry": 0.78, "isotope": "155Gd", "quadrupole_coupling_size_MHz": 502, "highest_NQR_line_MHz": 275}, "Sb": {"Vzz_1e21_V_per_m2": 13.4, "asymmetry": 0.32, "Vzz_axis": "along c", "isotope": "121Sb", "quadrupole_coupling_size_MHz": 175, "highest_NQR_line_MHz": 51.6}, "O1": {"Vzz_1e21_V_per_m2": -2.56, "asymmetry": 0.79, "isotope": "17O", "quadrupole_coupling_size_MHz": 1.58, "highest_NQR_line_MHz": 0.434}, "O2": {"Vzz_1e21_V_per_m2": 7.32, "asymmetry": 0.96, "isotope": "17O", "quadrupole_coupling_size_MHz": 4.53, "highest_NQR_line_MHz": 1.21}, "O3": {"Vzz_1e21_V_per_m2": 0.75, "asymmetry": 0.87, "isotope": "17O", "quadrupole_coupling_size_MHz": 0.467, "highest_NQR_line_MHz": 0.126}, "O4": {"Vzz_1e21_V_per_m2": 7.84, "asymmetry": 0.16, "isotope": "17O", "quadrupole_coupling_size_MHz": 4.85, "highest_NQR_line_MHz": 1.45}}}, "structure": {"cell": {"a": 7.505, "b": 10.64, "c": 7.556}, "sites": [["Gd", "4a", 0, 0, 0], ["Gd", "8g", 0.2343, 0.2659, 0.25], ["Sb", "4b", 0, 0.5, 0], ["O", "4c", 0, 0.1364, 0.25], ["O", "4c", 0, 0.4351, 0.25], ["O", "4c", 0, 0.8706, 0.25], ["O", "16h", 0.1939, 0.3765, 0.5296]], "relaxed_in": "r²SCAN", "starting_structure": "a calculated one from the Materials Project"}, "ground_state": {"method": "r²SCAN", "program": "dft", "energy_above_hull_meV_per_atom": 0, "magnetic_order": "antiferromagnetic", "kind_of_order_is_decided_in_this_method": false}, "notes_on_the_results": {"notes": ["By Löwdin's projections, Sb's p orbital along the axis of Vzz holds 0.58 electrons, and the two across it 0.60 each on average. These counts move charge from anions to cations, so they compare only between sites with like neighbours, and to about 0.03 electron. In our tests an imbalance of under 0.2 electron followed the gradient poorly.", "Where the asymmetry is near 1, Vzz's sign and axis say little.", "The remaining notes are on the crystal's structure and ground state.", "The magnetic order is undecided, since the lowest states are too close to rank with confidence."]}, "run_times": {"this_property": ["r²SCAN single point with electric field gradients (22 atoms, 128 k-points, spin-polarised): 95 s on 16 vCPUs (AMD EPYC).", "r²SCAN single point (22 atoms, 128 k-points, spin-polarised): 1.8 min on 16 vCPUs (AMD EPYC).", "Together these used 54 vCPU-minutes."]}}